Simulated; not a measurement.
{"formula": "RbK2PaI8", "space_group": "P2/m", "property": "relaxed structure and formation energy", "method": {"name": "r²SCAN+rVV10", "program": "dft", "known_error": "On compounds of Pa to Cm in our tests, with or without rVV10, it missed over 50 measured formation enthalpies by 0.07 to 0.08 eV per atom and 147 volumes by 2.2% on average. Its competing phases and elements may have used any of our builds. Put on one zero, their energies agreed within 0.13 meV per atom in nine of ten, but about one magnetic run in fifty ended in another state."}, "notes": ["The values with spin–orbit coupling rest on a further run, with no atom moved. All the others leave it out. With Pa to Cm we haven't tested the coupling's effect on the formation energy against measurement, and it can differ much between functionals and between programs.", "The hull is built from a list of measured and predicted phases of these elements, in the same method. Most of those were relaxed by a learned potential and then loosely by DFT, which in a few left the potential's cell as it was.", "In our tests the cohesive energies of Th to Cm missed by up to 1 eV per atom.", "A label such as I1 counts that element's sites, in the structure's order.", "Our list of phases has no other structure of this formula, so none was compared.", "Few compounds of Pa have been made, so a missing competing phase is likelier than usual.", "Protactinium has no stable isotope, so this crystal is radioactive.", "Its two gaps alone don't show whether spin–orbit coupling has inverted the bands.", "Where empty 5f levels set the gap, that in r²SCAN+rVV10 can be far narrower than a hybrid functional's, and we haven't tested it against measurement.", "With spin–orbit coupling a gap in r²SCAN+rVV10 is usually too narrow, unless the bands are inverted, so it needn't be nearer the real one than the gap without."], "caution": "Some of these results are doubtful; see the notes after them.", "values": {"formation_energy_eV_per_atom": -1.31, "energy_above_hull_meV_per_atom": 66, "cohesive_energy_eV_per_atom": 3.07, "band_gap_eV": 0.46, "gap_is_direct": true, "least_direct_gap_eV": 0.46, "density_g_per_cm3": 4.18, "volume_Å3_per_atom": 46.62, "magnetic_order": "none", "formation_energy_with_spin_orbit_eV_per_atom": -1.309, "band_gap_with_spin_orbit_eV": 0.27, "least_direct_gap_with_spin_orbit_eV": 0.27, "dimensions_of_bonding": 2, "is_polar": false, "nearest_neighbours_Å": {"Pa–I": 2.94, "K–I": 3.34, "Rb–I": 3.63}, "neighbours": {"Rb": "6 I (2 at 3.63 and 4 at 3.78 Å) [RbI₆ octahedron, angles 67 to 113°]", "K": "6 I (2 at 3.34, 2 at 3.56 and 2 at 3.59 Å) [KI₆ octahedron, angles 71 to 102°]", "Pa": "6 I (2 at 2.94 and 4 at 2.95 Å) [PaI₆ octahedron]", "I1": "2 K at 3.34 Å and 1 Rb at 3.63 Å", "I2": "1 Pa at 2.94 Å and 2 K at 3.59 Å", "I3": "1 Pa at 2.95 Å, 1 K at 3.56 Å and 1 Rb at 3.78 Å"}, "lowest_mixture_of_other_formulas": [{"formula": "RbPaI6", "space_group": "C2/m", "share_of_atoms": 0.667, "formation_energy_eV_per_atom": -1.217, "structure_is_from": "Alexandria"}, {"formula": "KI", "space_group": "Fm-3m", "share_of_atoms": 0.333, "formation_energy_eV_per_atom": -1.693, "structure_is_from": "the Materials Project"}], "energy_above_that_mixture_meV_per_atom": 66}, "structure": {"cell": {"a": 7.004, "b": 10.48, "c": 8.095, "beta": 109.69}, "sites": [["Rb", "1a", 0, 0, 0], ["K", "2k", 0, 0.2256, 0.5], ["Pa", "1b", 0, 0.5, 0], ["I", "2m", 0.3183, 0, 0.7266], ["I", "2n", 0.2291, 0.5, 0.7545], ["I", "4o", 0.2713, 0.3003, 0.2113]], "relaxed_in": "r²SCAN+rVV10", "before_relaxation": {"source": "a calculated one from the Alexandria database", "space_group": "P-1", "cell": {"a": 7.251, "b": 8.68, "c": 10.73, "alpha": 89.75, "beta": 89.6, "gamma": 74.78}, "sites": [["Rb", "1a", 0, 0, 0], ["K", "2i", 0.0087, 0.4983, 0.2226], ["Pa", "1b", 0, 0, 0.5], ["I", "2i", 0.2117, 0.2498, 0.5017], ["I", "2i", 0.2566, 0.8191, 0.6942], ["I", "2i", 0.2605, 0.8235, 0.3049], ["I", "2i", 0.2827, 0.2802, 0.995]]}}, "notes_on_the_results": {"notes": ["DFT reaches this structure both by itself and after a learned potential has taken the relaxation's first steps. No distortion of lower symmetry was looked for, except any that an order of spins or orbitals brings, so the crystal may be unstable against one.", "With a gap as narrow as this crystal's, r²SCAN+rVV10 can put the wrong valley lowest, as it does in Ge.", "The crystal's relaxation began in space group P-1 with 12 atoms in the primitive cell, and ended within 0.03 Å of the higher symmetry of space group P2/m.", "The strongest bonds, judged by their lengths, form layers, and the shortest contact between those is I–I at 4.01 Å.", "The formation energy is relative to bcc Rb, bcc K, tetragonal Pa and solid I₂.", "No moments survive from a start with parallel spins.", "The band gap is direct, at the zone-boundary point k = (0, 0.5, 0). The conduction bands are as low at the zone-boundary point k = (0.5, 0, −0.5), to within 0.01 eV. Here k is in the reciprocal axes of the conventional cell."]}, "run_times": {"relaxation_and_ground_state": ["The learned potential PET-MAD, first guess at the structure, which DFT may not use (12 atoms): 16 s on 4 vCPUs (Intel Xeon).", "r²SCAN+rVV10 single point, 4 runs (12 atoms): from 12 s (18 k-points, spin-polarised) to 19 s (96 k-points) on 16 vCPUs (Intel Xeon), summing to 60 s.", "r²SCAN+rVV10 single point (12 atoms, 24 k-points): 30 s on 4 vCPUs (Intel Xeon).", "r²SCAN+rVV10 relaxation, 4 runs (12 atoms): from 9 s (18 k-points, 2 steps) to 68 s (48 k-points, 11 steps) on 16 vCPUs (Intel Xeon), summing to 2.4 min.", "r²SCAN+rVV10 single point with band energies, 2 runs (12 atoms, 48 k-points): 23 s (bands at 75 k-points) and 31 s (bands at 155 k-points) on 16 vCPUs (Intel Xeon).", "r²SCAN+rVV10+SOC single point with band energies, 2 runs (12 atoms, 24 k-points): 31 s (bands at 10 k-points) and 31 s (with a search for the band edges over many further k-points) on 16 vCPUs (Intel Xeon).", "Together these used 88 vCPU-minutes."]}}